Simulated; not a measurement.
{"formula": "NaAu3Ge", "space_group": "Pa-3", "property": "Bader charges", "method": {"name": "r²SCAN, with Bader's analysis of the density", "program": "our DFT code", "known_error": "In our tests on over 100 crystals, our DFT code's and VASP's mean charges of an element differed by 0.01 e in the median, and by about 0.3 e at most, in perchlorates, where our DFT code's match a calculation with all the electrons."}, "notes": ["A Bader charge is not an oxidation state: in a salt it's usually smaller, and in an alloy it also counts how the atoms share the space.", "Our own script averages the atoms' charges, and gives any maximum of the density on a bond between two like atoms of a non-metal or metalloid to those atoms.", "Electrons between the atoms, as in an electride, count as an atom's unless the density has a maximum there.", "The values leave out spin–orbit coupling."], "caution": "The crystal's structure or ground state is in some doubt; see the notes after the results.", "values": {"mean_charges_e": {"Na": 0.84, "Au": -0.42, "Ge": 0.41}, "mean_basin_volumes_Å3": {"Na": 8.6, "Au": 23.2, "Ge": 15.7}}, "structure": {"cell": {"a": 9.09}, "sites": [["Na", "8c", 0.0988, 0.0988, 0.0988], ["Au", "24d", 0.092, 0.7319, 0.1358], ["Ge", "8c", 0.3847, 0.3847, 0.3847]], "relaxed_in": "r²SCAN", "starting_structure": "a measured one from the Crystallography Open Database"}, "ground_state": {"method": "r²SCAN", "program": "our DFT code", "energy_above_hull_meV_per_atom": 0, "magnetic_order": "none"}, "notes_on_the_results": {"notes": ["The remaining notes are on the crystal's structure and ground state.", "The ground state's bands, in r²SCAN, touch or overlap only slightly, and that functional can close a real gap."]}, "run_times": {"this_property": ["Our DFT code, r²SCAN single point with Bader charges (40 atoms, 128 k-points): 64 s on 16 vCPUs (Intel Xeon)."]}}